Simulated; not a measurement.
{"material": "amorphous AlN", "defect": "holes trapped by the film itself, singly and as a closed-shell pair", "method": "These results are calculated by density functional theory, in the hybrid HSE06 unless a key names another functional. The film is modelled by 6 periodic cells, with no surface, which were chosen from 12 for a low energy and a wide gap. First the learned potential PET-MAD-S 1.6 quenched them from the melt at about 100 K/ps, with springs to keep hot anions from pairing. r²SCAN then aged each by keeping whichever of over 100 local disturbances lowered it, and r²SCAN+rVV10 relaxed it to zero stress. Plain r²SCAN then relaxed its atoms once more. Each site is one cell, with the deepest trap that was found in it at each charge. A pair can lie elsewhere than a single carrier, or switch several bonds, so U needn't be one trap's. Our plane-wave PAW DFT code relaxed each charge at fixed volume and spin, first in r²SCAN (500 eV) from distorted starts and from the neighbouring charges' structures, and then in HSE06 (450 eV) from the best of those, at the k-point (¼, ¼, ¼), with Γ too for the band edges. Spin–orbit coupling and zero-point motion are left out. Charged cells have Kumagai and Oba's correction, and vertical levels that of Gake et al., both in our own code, with the film's dielectric constants from perturbation theory in r²SCAN, at Γ in one to three of its cells.", "known_error": "In our tests, mostly on vacancies, H and main-group guests in oxides and nitrides, a site's thermodynamic level in HSE06 moved by 0.05 eV in VASP at the same structures (root mean square), by 0.2 in a cell four times as large, and by 0.2 with 60% more starts, which moved a mean of six sites by 0.1. Most hardly moved, and a few by 1 eV or more. Those starts moved HSE06's vertical levels by 0.4 eV, and formation energies in both HSE06 and r²SCAN by 0.2, apart from two sites in Si₃N₄. Where we compared them, HSE06's gaps of such cells lay from about 1.5 eV under measured ones (SiO₂ and AlN) to about 1 over (Nb₂O₅), so whether a level near an edge is in a real film's gap isn't settled.", "check_against_measurements": "We found no measured level of an identified defect in an amorphous nitride. In HSE06, eleven vertical levels in amorphous oxides were 0.9 eV from measured absorption, photoemission and detrapping energies (root mean square), which misses our bar of 0.6, though an absorption also has the attraction that these leave out. The error in a change was 1.2 eV, against 2.1 for predicting none. HSE06's thermodynamic levels in two silicate glasses failed against redox potentials in melts: under 80% of pairs were in order, and changes were worse than predicting none. A melt compensates each charge and these cells don't, and the errors follow the defect's charge, by about 1 eV for each unit.", "definitions": "A level is the Fermi level at which two relaxed charges are equal in energy, whatever barrier lies between them. A vertical level keeps the atoms of its first charge, and has no attraction between electron and hole. Each method's edges are its own highest filled and lowest empty levels of the same cell with nothing added. They can be tail states, and they and the film's own traps can lie on the miscoordinated atoms that a fast quench leaves. U is the level at which a charge gains an electron less that at which it loses one. A carrier counts as spread if under about half of it lies in a sphere of 15 atoms' volume. So small a cell can't hold a shallow, hydrogen-like state. A state with no unpaired electron is spin-restricted. Each method has its own state of each charge, which is the lowest that it found, except that one with a spread carrier has to be 0.7 eV lower to count. Charges that weren't tried can be lower, as the film itself can trap further carriers. A bond is any contact within 0.45 Å of the covalent radii's sum that no third atom bridges at over 80°. An atom's spin or share is that in its Voronoi cell.", "charges_tried": ["+2", "+1", "0"], "site": "5 of 6", "the_host_cells_atoms_by_number_of_bonds_in_r2scan": {"Al": {"3": 2, "4": 50, "5": 2}, "N": {"3": 3, "4": 48, "5": 3}}, "structure_before_relaxing_made_from_the_r2scan_host": {"lattice_angstrom": [[10.479, -0.015, 0.032], [-0.015, 10.631, 0.062], [0.032, 0.062, 10.522]], "positions_angstrom": {"Al1": [3.15, 1.69, 5.89], "Al2": [1.75, 6.84, 5.74], "Al3": [10.29, 4.78, 3.6], "Al4": [6.52, 10.63, 10.24], "Al5": [8.08, 7.09, 2.48], "Al6": [2.25, 2.77, 8.8], "Al7": [0.48, 4.71, 6.62], "Al8": [5.97, 8.87, 3.47], "Al9": [9.98, 8.97, 7.02], "Al10": [8.47, 1.55, 9.95], "Al11": [3.83, 9.45, 5.52], "Al12": [2.97, 8.74, 2.9], "Al13": [4.85, 1.46, 7.86], "Al14": [4.55, 6.6, 1.9], "Al15": [8.0, 0.51, 7.07], "Al16": [7.97, 5.59, 5.41], "Al17": [8.32, 9.63, 1.28], "Al18": [0.63, 9.84, 2.33], "Al19": [9.01, 6.24, 8.34], "Al20": [2.17, 10.35, 8.19], "Al21": [5.87, 0.84, 5.16], "Al22": [10.29, 8.22, 10.36], "Al23": [2.81, 4.69, 3.76], "Al24": [1.4, 5.69, 9.27], "Al25": [7.61, 2.98, 6.95], "Al26": [4.69, 9.55, 8.3], "Al27": [9.5, 5.53, 0.59], "Al28": [3.67, 4.59, 6.86], "Al29": [9.61, 3.19, 1.52], "Al30": [6.46, 1.45, 2.33], "Al31": [1.29, 6.65, 1.68], "Al32": [5.45, 3.51, 4.5], "Al33": [6.77, 8.62, 6.18], "Al34": [7.8, 8.93, 8.92], "Al35": [0.27, 1.67, 6.6], "Al36": [8.44, 10.18, 4.32], "Al37": [1.11, 10.14, 5.19], "Al38": [10.3, 7.6, 4.13], "Al39": [8.29, 2.49, 4.54], "Al40": [2.15, 4.25, 1.29], "Al41": [4.29, 5.2, 9.83], "Al42": [3.2, 1.28, 3.08], "Al43": [3.3, 7.14, 7.7], "Al44": [6.4, 7.1, 0.09], "Al45": [0.46, 1.57, 3.57], "Al46": [6.67, 4.56, 1.71], "Al47": [0.76, 0.87, 0.32], "Al48": [4.6, 3.0, 1.59], "Al49": [9.87, 3.48, 9.01], "Al50": [4.78, 6.69, 4.98], "Al51": [6.12, 6.61, 7.74], "Al52": [3.08, 8.1, 10.41], "Al53": [7.17, 4.3, 9.81], "Al54": [3.65, 0.27, 0.32], "N55": [0.52, 8.19, 5.66], "N56": [8.35, 9.56, 6.15], "N57": [5.46, 4.02, 0.19], "N58": [6.38, 1.46, 6.85], "N59": [1.44, 0.96, 2.08], "N60": [7.03, 8.83, 0.12], "N61": [2.55, 4.32, 9.96], "N62": [4.51, 6.86, 0.05], "N63": [4.45, 1.88, 4.63], "N64": [1.21, 5.18, 4.79], "N65": [0.7, 3.12, 7.72], "N66": [4.61, 1.12, 1.71], "N67": [10.1, 2.3, 10.51], "N68": [3.46, 7.63, 5.92], "N69": [1.12, 8.05, 2.85], "N70": [10.17, 9.85, 0.72], "N71": [7.52, 0.82, 0.94], "N72": [9.23, 7.23, 1.07], "N73": [8.23, 4.23, 0.87], "N74": [10.2, 10.42, 3.93], "N75": [2.76, 10.07, 4.18], "N76": [8.03, 3.07, 8.78], "N77": [2.99, 3.21, 2.56], "N78": [7.16, 3.85, 5.32], "N79": [7.3, 1.01, 3.95], "N80": [6.04, 3.28, 2.76], "N81": [4.96, 0.36, 9.4], "N82": [1.91, 5.82, 7.39], "N83": [6.17, 8.52, 7.93], "N84": [3.09, 8.7, 8.66], "N85": [1.46, 1.66, 5.15], "N86": [6.47, 6.35, 1.88], "N87": [8.98, 1.88, 6.21], "N88": [9.02, 6.21, 3.88], "N89": [6.53, 6.78, 5.82], "N90": [3.71, 0.08, 6.93], "N91": [3.1, 9.31, 1.16], "N92": [3.58, 2.82, 7.44], "N93": [2.9, 5.79, 2.19], "N94": [2.22, 0.99, 9.6], "N95": [9.24, 5.37, 6.74], "N96": [5.63, 9.62, 5.1], "N97": [1.43, 7.2, 10.4], "N98": [7.24, 6.08, 9.14], "N99": [9.44, 8.08, 8.59], "N100": [7.76, 8.91, 3.01], "N101": [4.2, 4.88, 5.02], "N102": [8.02, 0.14, 8.86], "N103": [0.66, 10.47, 7.12], "N104": [4.56, 7.74, 3.34], "N105": [0.38, 4.84, 1.72], "N106": [4.53, 5.74, 8.02], "N107": [10.12, 5.24, 9.42], "N108": [9.69, 2.97, 3.39]}}, "gap_in_hse06_ev": 3.39, "gap_in_r2scan_ev": 2.66, "levels": [{"charges": "+2/+1", "above_valence_edge_in_hse06_ev": 0.97, "below_conduction_edge_in_hse06_ev": 2.42, "above_valence_edge_in_r2scan_ev": 0.26}, {"charges": "+1/0", "above_valence_edge_in_hse06_ev": 0.48, "below_conduction_edge_in_hse06_ev": 2.91, "above_valence_edge_in_r2scan_ev": -0.02}, {"charges": "+2/0", "above_valence_edge_in_hse06_ev": 0.73, "below_conduction_edge_in_hse06_ev": 2.66, "above_valence_edge_in_r2scan_ev": 0.12}], "vertical_levels": [{"from_charge": "+1", "to_charge": "0", "above_valence_edge_in_hse06_ev": 1.34, "below_conduction_edge_in_hse06_ev": 2.05}], "u_by_charge_in_hse06_ev": {"+1": -0.49}, "states_in_hse06": [{"charge": "+2", "unpaired_electrons": 0, "carriers": "bound", "lowest_of_the_charges_tried_at_fermi_levels": "below 0.73 eV", "correction_included_in_hse06_ev": 0.64, "new_bonds_between_anions": ["N77–N93 at 1.62 Å"], "trapped_pairs": [{"what": "two holes, in a new bond", "mainly_on": [{"atom": "N77", "bonds": "N at 1.62, Al at 1.81, Al at 1.87, Al at 1.88 Å"}, {"atom": "N93", "bonds": "N at 1.62, Al at 1.88, Al at 1.89, Al at 1.93 Å"}]}], "unpaired_electrons_tried_in_either_method": [0], "starts": {"HSE06": 2, "r²SCAN": 10}, "largest_force_ev_per_angstrom": 0.042, "relaxed_positions_of_atoms_that_moved_over_0.15_angstrom": {"Al14": [4.68, 6.45, 1.93], "Al18": [0.83, 9.84, 2.29], "Al23": [2.76, 4.65, 3.99], "Al27": [9.39, 5.49, 0.49], "Al31": [0.73, 6.8, 1.58], "Al40": [1.99, 4.37, 1.14], "Al42": [3.27, 0.97, 3.14], "N59": [1.53, 1.08, 2.11], "N72": [9.39, 7.19, 1.1], "N77": [3.1, 3.7, 2.4], "N91": [2.94, 9.37, 1.23], "N93": [3.21, 5.31, 2.29]}}, {"charge": "+1", "unpaired_electrons": 1, "carriers": "bound", "correction_included_in_hse06_ev": 0.2, "atoms_with_most_spin": [{"atom": "N91", "spin": 0.82, "bonds": "Al at 1.87, Al at 1.94, Al at 1.94 Å"}], "other_minima": [{"uncorrected_energy_over_this_in_hse06_ev": 0.1, "unpaired_electrons": 1}, {"uncorrected_energy_over_this_in_hse06_ev": 0.29, "unpaired_electrons": 1}], "unpaired_electrons_tried_in_either_method": [1], "starts": {"HSE06": 6, "r²SCAN": 8}, "largest_force_ev_per_angstrom": 0.021}, {"charge": "0", "unpaired_electrons": 0, "lowest_of_the_charges_tried_at_fermi_levels": "above 0.73 eV", "unpaired_electrons_tried_in_either_method": [0], "starts": {"HSE06": 1, "r²SCAN": 2}, "largest_force_ev_per_angstrom": 0.007}]}